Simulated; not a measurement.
{"series": "AlN with 4 Ca on cation sites and 4 X on cation sites, in a cell of 48 formula units, as a film at -1% strain", "what_changes": "the element X", "about": "These values are gathered from the members' own records, and the series may have further members that aren't given here. A pair of members is compared in the methods that have both. The methods disagree on it if two put it in opposite orders, each by more than any stated margin, and it's otherwise too close to tell if one is within that margin. Signs are counted likewise. A percentage is null where the mean size is within the margin. Agreement between methods doesn't show that they're right.", "quantities": [{"quantity": "the wurtzite phase's gap, in eV", "methods_and_checks": ["DFT, from structures that the learned potential PET-MAD proposed. Each semilocal functional has its own relaxations, and any other method is a single point on those of r²SCAN+rVV10. A film is a bulk cell, strained from its own composition's stress-free wurtzite phase. The gap counts a defect's level. The nearest checks against measurements follow. The HSE06 gap, against AlScN, AlBN, AlYN and ZnMgO films: 12% off on 13 values (mark 10%); the changes are 39% off; 7 of 8 go the right way. This missed our marks."], "members": [{"member": "Ti", "r²SCAN+rVV10": 1.99, "r²SCAN": 1.99, "PBEsol": 1.72, "LDA": 1.71, "HSE06": 2.95}, {"member": "Zr", "r²SCAN+rVV10": 2.63, "r²SCAN": 2.64, "PBEsol": 2.26, "LDA": 2.24, "HSE06": 3.46}, {"member": "Hf", "r²SCAN+rVV10": 2.87, "r²SCAN": 2.89, "PBEsol": 2.46, "LDA": 2.44, "HSE06": 3.68}, {"member": "Si", "r²SCAN+rVV10": 3.68, "r²SCAN": 3.68, "PBEsol": 3.03, "LDA": 3.26, "HSE06": 4.47}], "agreement": {"margin": 0.03, "all methods": {"on_each_member's_sign": {"agree": 4, "disagree": 0}, "on_each_pair's_order": {"agree": 6, "disagree": 0}}, "r²SCAN against r²SCAN+rVV10": {"on_each_member's_sign": {"agree": 4, "disagree": 0}, "on_each_pair's_order": {"agree": 6, "disagree": 0}, "mean_difference": 0.0075, "mean_absolute_difference_as_percent_of_the_mean_size": 0.3, "mean_absolute_difference_in_changes_between_members_as_percent_of_their_mean_size": 1.3}, "PBEsol against r²SCAN+rVV10": {"on_each_member's_sign": {"agree": 4, "disagree": 0}, "on_each_pair's_order": {"agree": 6, "disagree": 0}, "mean_difference": -0.425, "mean_absolute_difference_as_percent_of_the_mean_size": 15.2, "mean_absolute_difference_in_changes_between_members_as_percent_of_their_mean_size": 22.2}, "LDA against r²SCAN+rVV10": {"on_each_member's_sign": {"agree": 4, "disagree": 0}, "on_each_pair's_order": {"agree": 6, "disagree": 0}, "mean_difference": -0.38, "mean_absolute_difference_as_percent_of_the_mean_size": 13.6, "mean_absolute_difference_in_changes_between_members_as_percent_of_their_mean_size": 9.0}, "HSE06 against r²SCAN+rVV10": {"on_each_member's_sign": {"agree": 4, "disagree": 0}, "on_each_pair's_order": {"agree": 6, "disagree": 0}, "mean_difference": 0.847, "mean_absolute_difference_as_percent_of_the_mean_size": 30.3, "mean_absolute_difference_in_changes_between_members_as_percent_of_their_mean_size": 10.0}}}, {"quantity": "the barrier to uniform reversal by the layered hexagonal structure, in meV per formula unit", "methods_and_checks": ["DFT, from structures that the learned potential PET-MAD proposed. Each semilocal functional has its own relaxations, and any other method is a single point on those of r²SCAN+rVV10. A film is a bulk cell, strained from its own composition's stress-free wurtzite phase. A barrier is its top over the starting state, so it leaves out the larger climb from any lower structure on the way. Barriers have no measured values. The nearest checks against measurements follow, for r²SCAN+rVV10. The steepest slope of a uniform reversal's energy against its polarisation, in stress-free cells, against alloy films' coercive fields: 4.0 times as large on 9 values (mark 50%). This missed our marks. In clamped AlScN it's 6 times. Films switch by nuclei and moving walls. That slope's relative changes, against those of coercive fields: the changes are 39% off; 12 of 14 go the right way. This met our marks."], "members": [{"member": "Ti", "r²SCAN+rVV10": 442.8, "r²SCAN": 447.6, "PBEsol": 396.2, "LDA": 401.2, "HSE06": 438.9}, {"member": "Zr", "r²SCAN+rVV10": 432.9, "r²SCAN": 436.2, "PBEsol": 389.4, "LDA": 395.8, "HSE06": 426.7}, {"member": "Hf", "r²SCAN+rVV10": 436.6, "r²SCAN": 440.1, "PBEsol": 393.1, "LDA": 399.9, "HSE06": 433.9}, {"member": "Si", "r²SCAN+rVV10": 547.1, "r²SCAN": 549.8, "PBEsol": 498.3, "LDA": 508.9, "HSE06": 543.0}], "agreement": {"margin": 2.0, "all methods": {"on_each_member's_sign": {"agree": 4, "disagree": 0}, "on_each_pair's_order": {"agree": 5, "disagree": 0, "too_close_to_tell": 1}}, "r²SCAN against r²SCAN+rVV10": {"on_each_member's_sign": {"agree": 4, "disagree": 0}, "on_each_pair's_order": {"agree": 6, "disagree": 0}, "mean_difference": 3.57, "mean_absolute_difference_as_percent_of_the_mean_size": 0.8, "mean_absolute_difference_in_changes_between_members_as_percent_of_their_mean_size": 1.9}, "PBEsol against r²SCAN+rVV10": {"on_each_member's_sign": {"agree": 4, "disagree": 0}, "on_each_pair's_order": {"agree": 6, "disagree": 0}, "mean_difference": -45.6, "mean_absolute_difference_as_percent_of_the_mean_size": 9.8, "mean_absolute_difference_in_changes_between_members_as_percent_of_their_mean_size": 5.4}, "LDA against r²SCAN+rVV10": {"on_each_member's_sign": {"agree": 4, "disagree": 0}, "on_each_pair's_order": {"agree": 5, "disagree": 0, "too_close_to_tell": 1}, "mean_difference": -38.4, "mean_absolute_difference_as_percent_of_the_mean_size": 8.3, "mean_absolute_difference_in_changes_between_members_as_percent_of_their_mean_size": 4.5}, "HSE06 against r²SCAN+rVV10": {"on_each_member's_sign": {"agree": 4, "disagree": 0}, "on_each_pair's_order": {"agree": 6, "disagree": 0}, "mean_difference": -4.23, "mean_absolute_difference_as_percent_of_the_mean_size": 0.9, "mean_absolute_difference_in_changes_between_members_as_percent_of_their_mean_size": 3.1}}}, {"quantity": "the barrier on the lowest free path found, in meV per formula unit", "methods_and_checks": ["DFT, from structures that the learned potential PET-MAD proposed. Each semilocal functional has its own relaxations, and any other method is a single point on those of r²SCAN+rVV10. A film is a bulk cell, strained from its own composition's stress-free wurtzite phase. A barrier is its top over the starting state, so it leaves out the larger climb from any lower structure on the way. On a free path the rows of atoms needn't reverse in step, so its barrier depends on the cell's size. The main method is r²SCAN+rVV10. The other methods have only the saddle that is highest in the main one. Barriers have no measured values. The nearest checks against measurements follow, for r²SCAN+rVV10. The steepest slope of a uniform reversal's energy against its polarisation, in stress-free cells, against alloy films' coercive fields: 4.0 times as large on 9 values (mark 50%). This missed our marks. In clamped AlScN it's 6 times. Films switch by nuclei and moving walls. That slope's relative changes, against those of coercive fields: the changes are 39% off; 12 of 14 go the right way. This met our marks."], "members": [{"member": "Ti", "r²SCAN+rVV10": 85.6, "r²SCAN": 81.6, "PBEsol": 82.7, "LDA": 86.6, "HSE06": 82.3}, {"member": "Zr", "r²SCAN+rVV10": 74.6, "r²SCAN": 71.5, "PBEsol": 71.6, "LDA": 74.6, "HSE06": 70.5}, {"member": "Hf", "r²SCAN+rVV10": 75.6, "r²SCAN": 72.4, "PBEsol": 72.5, "LDA": 75.8, "HSE06": 71.6}, {"member": "Si", "r²SCAN+rVV10": 83.4, "r²SCAN": 80.1, "PBEsol": 79.5, "LDA": 82.6, "HSE06": 79.6}], "agreement": {"margin": 2.0, "all methods": {"on_each_member's_sign": {"agree": 4, "disagree": 0}, "on_each_pair's_order": {"agree": 4, "disagree": 0, "too_close_to_tell": 2}}, "r²SCAN against r²SCAN+rVV10": {"on_each_member's_sign": {"agree": 4, "disagree": 0}, "on_each_pair's_order": {"agree": 4, "disagree": 0, "too_close_to_tell": 2}, "mean_difference": -3.4, "mean_absolute_difference_as_percent_of_the_mean_size": 4.3, "mean_absolute_difference_in_changes_between_members_as_percent_of_their_mean_size": 6.9}, "PBEsol against r²SCAN+rVV10": {"on_each_member's_sign": {"agree": 4, "disagree": 0}, "on_each_pair's_order": {"agree": 5, "disagree": 0, "too_close_to_tell": 1}, "mean_difference": -3.22, "mean_absolute_difference_as_percent_of_the_mean_size": 4.0, "mean_absolute_difference_in_changes_between_members_as_percent_of_their_mean_size": 7.6}, "LDA against r²SCAN+rVV10": {"on_each_member's_sign": {"agree": 4, "disagree": 0}, "on_each_pair's_order": {"agree": 5, "disagree": 0, "too_close_to_tell": 1}, "mean_difference": 0.1, "mean_absolute_difference_as_percent_of_the_mean_size": 0.6, "mean_absolute_difference_in_changes_between_members_as_percent_of_their_mean_size": 13.7}, "HSE06 against r²SCAN+rVV10": {"on_each_member's_sign": {"agree": 4, "disagree": 0}, "on_each_pair's_order": {"agree": 5, "disagree": 0, "too_close_to_tell": 1}, "mean_difference": -3.8, "mean_absolute_difference_as_percent_of_the_mean_size": 4.8, "mean_absolute_difference_in_changes_between_members_as_percent_of_their_mean_size": 6.4}}}, {"quantity": "the polarisation that reverses by the layered hexagonal structure, in μC/cm²", "methods_and_checks": ["DFT, from structures that the learned potential PET-MAD proposed. Each semilocal functional has its own relaxations, and any other method is a single point on those of r²SCAN+rVV10. A film is a bulk cell, strained from its own composition's stress-free wurtzite phase. The nearest checks against measurements follow, for r²SCAN+rVV10. The polarisation, against the remanent one of AlScN, AlBN, AlYN, AlGdN, GaScN and ZnMgO films: 7% off on 15 values (mark 10%); the changes are 37% off; 6 of 6 go the right way. This met our marks."], "members": [{"member": "Ti", "r²SCAN+rVV10": 131.8, "r²SCAN": 131.6, "PBEsol": 130.8, "LDA": 132.7}, {"member": "Zr", "r²SCAN+rVV10": 127.6, "r²SCAN": 127.4, "PBEsol": 126.6, "LDA": 128.4}, {"member": "Hf", "r²SCAN+rVV10": 128.0, "r²SCAN": 127.8, "PBEsol": 127.1, "LDA": 129.0}, {"member": "Si", "r²SCAN+rVV10": 137.5, "r²SCAN": 137.1, "PBEsol": 136.5, "LDA": 138.8}], "agreement": {"margin": 0.3, "all methods": {"on_each_member's_sign": {"agree": 4, "disagree": 0}, "on_each_pair's_order": {"agree": 6, "disagree": 0}}, "r²SCAN against r²SCAN+rVV10": {"on_each_member's_sign": {"agree": 4, "disagree": 0}, "on_each_pair's_order": {"agree": 6, "disagree": 0}, "mean_difference": -0.25, "mean_absolute_difference_as_percent_of_the_mean_size": 0.2, "mean_absolute_difference_in_changes_between_members_as_percent_of_their_mean_size": 1.8}, "PBEsol against r²SCAN+rVV10": {"on_each_member's_sign": {"agree": 4, "disagree": 0}, "on_each_pair's_order": {"agree": 6, "disagree": 0}, "mean_difference": -0.975, "mean_absolute_difference_as_percent_of_the_mean_size": 0.7, "mean_absolute_difference_in_changes_between_members_as_percent_of_their_mean_size": 0.9}, "LDA against r²SCAN+rVV10": {"on_each_member's_sign": {"agree": 4, "disagree": 0}, "on_each_pair's_order": {"agree": 6, "disagree": 0}, "mean_difference": 1.0, "mean_absolute_difference_as_percent_of_the_mean_size": 0.8, "mean_absolute_difference_in_changes_between_members_as_percent_of_their_mean_size": 4.8}}}]}